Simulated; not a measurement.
{"conductor": "NiAl (CsCl type)", "space_group": "Pm-3m (221)", "shape": "a free-standing (100) film with both faces ending in Al", "atoms_in_the_bare_cut's_repeat": "Al5Ni4", "cover_on_the_upper_face": "Cl", "nominal_thickness_nm_at_r²SCAN's_lattice": 1.29, "series": ["The (100) films of NiAl (CsCl type) with both faces ending in Al, with Cl on the upper face", "Covers on the 1.29 nm (100) film of NiAl (CsCl type) with both faces ending in Al"], "about": "The ballistic conductance counts the channels that are open along the current, with the atoms at rest. It's the most that this perfect periodic structure could pass, with ideal contacts, and isn't a resistivity: a real line conducts far less once it's longer than a mean free path, and roughness can scatter its surface's states most.", "method": "Plane-wave PAW DFT in VASP, in r²SCAN, PBEsol and RPBE, at 450 eV, with the datasets Al, Cl and Ni, about 13 Å of vacuum and no dipole correction. The structure is r²SCAN's, and in PBEsol and RPBE it's scaled evenly to that method's own bulk volume, without being relaxed again. The self-consistent run, which gives the work function, has a Gaussian smearing of 0.06 eV, and k-points that span 60 Å or more. In its fixed potential we took the bands and their slopes at 1356 k-points in r²SCAN, on a mesh that is 3 times as fine near the Fermi level. Our own script then continued each level linearly across its cell of that mesh, found the chemical potential at 300 K, and averaged the number of open channels over the electrons' energies. The bulk's values are calculated likewise, along the same direction. The nominal thickness is that of a layer that holds the conductor's atoms at the bulk's mean volume for an atom. The adsorption energy is over the bare film and half of a molecule of Cl2, at 0 K and with no zero-point energy, so a negative one binds. 1 fΩ m² is 10⁻¹⁵ Ω m², and one quantum is 77.5 µS.", "structure_found_by": "It's a flat cut through the crystal. It keeps r²SCAN's bulk lattice along its plane, in the shortest repeat. PBEsol relaxed all its atoms, both as cut and from a shaken start with no symmetry. The shaken one ended no lower, to within 5 meV, so r²SCAN then relaxed the other. Longer repeats and other packings weren't searched, so it needn't be the lowest form, and a real film might reconstruct or break up. One Cl atom in each 2 of those repeats was then set on the upper face at 6 places in turn, and the whole film was shaken and relaxed in PBEsol. Those ended up to 0.09 eV apart, and r²SCAN relaxed the lowest, in any symmetry that it nearly had and that cost it no energy. It did the same for the next that was over 0.02 eV higher, and this is the lower of the two. Other coverages, other orders and starts beneath the face weren't tried. The cover has one atom in every 2 repeats of the bare film, or 6.1 per nm². It's perfectly ordered, so it changes the bands but scatters nothing. Its atoms lie 4.0 Å apart, in rows that are 4.0 Å apart and run at 45° to [010] and 0° to [011]. r²SCAN's relaxation has 0.1 eV of smearing, and k-points that span 40 Å or more. With those it also tried a start with parallel moments and one with mixed signs. No moment of 0.1 μB stayed that lowers the cell by 3 meV, so the final runs start with no spin.", "tests": "Our sums gave free electrons' exact conductance within 1% in one, two and three dimensions, but they can miscount at a node or a small gap, usually upwards, unless the mesh there is very fine. Several metals' bulk conductances are within about 1% of those that a second code, our DFT code, gave by another method, and CoSi's and CuAl2's within 3%. A finer mesh moved most tested bulks' by at most about 1%. In seven films, of Cu, Ru, Mo, NiAl, MoP, CoSi and NbAs, a cutoff of 600 eV, 5 Å more vacuum, denser k-points or a finer mesh for the bands moved r²SCAN's conductance by at most 1.1%, its excess energy by 0.4% and its work function by 0.03 eV (0.7%). ", "lab_check": "The conductance hasn't been checked against measurements. The work functions missed our check, on 24 clean faces of ten elements, in films of 1.5 nm or more, against Derry, Kern and Worth's recommended values (as arXiv:1902.07811 quotes them). On average r²SCAN's were 0.28 eV (5.9%) off, PBEsol's 0.20 eV (4.2%) and RPBE's 0.41 eV (8.7%), mostly too low, where our mark was 5%. Their changes between faces were 38 to 43% off, against a mark of 35%, though about 89% had the right sign.", "results": {"r²SCAN": {"ballistic_conductance_along": {"[010]": {"in_quanta_of_2e2_over_h_per_nm_of_width": 14.6, "per_area_of_the_cross_section_per_fOhm_m2": 0.878, "the_bulk's_per_fOhm_m2": 0.988, "over_the_bulk's": 0.888, "over_the_bare_film's": 0.948, "quanta_with_the_chemical_potential_shifted_by_eV": {"-0.2": 14.7, "-0.1": 13.8, "+0.1": 15.3, "+0.2": 14.1}, "conductivity_over_the_bulk's_if_all_states_had_one_lifetime": 0.779}, "[011]": {"in_quanta_of_2e2_over_h_per_nm_of_width": 15.2, "per_area_of_the_cross_section_per_fOhm_m2": 0.914, "the_bulk's_per_fOhm_m2": 1.03, "over_the_bulk's": 0.889, "over_the_bare_film's": 0.968, "quanta_with_the_chemical_potential_shifted_by_eV": {"-0.2": 15.4, "-0.1": 14.5, "+0.1": 15.9, "+0.2": 14.9}, "conductivity_over_the_bulk's_if_all_states_had_one_lifetime": 0.771}}, "density_of_states_at_the_chemical_potential_per_eV_and_atom_of_the_conductor": 0.434, "the_bulk's_density_of_states": 0.391, "mean_of_the_two_faces'_work_functions_eV": 4.19, "adsorption_energy_eV_per_atom": -2.84}, "PBEsol": {"lengths_scaled_by": 1.0003, "ballistic_conductance_along": {"[010]": {"in_quanta_of_2e2_over_h_per_nm_of_width": 14.9, "per_area_of_the_cross_section_per_fOhm_m2": 0.894, "the_bulk's_per_fOhm_m2": 0.995, "over_the_bulk's": 0.899, "over_the_bare_film's": 0.934, "quanta_with_the_chemical_potential_shifted_by_eV": {"-0.2": 15.0, "-0.1": 13.9, "+0.1": 15.5, "+0.2": 14.2}, "conductivity_over_the_bulk's_if_all_states_had_one_lifetime": 0.78}, "[011]": {"in_quanta_of_2e2_over_h_per_nm_of_width": 15.5, "per_area_of_the_cross_section_per_fOhm_m2": 0.931, "the_bulk's_per_fOhm_m2": 1.03, "over_the_bulk's": 0.903, "over_the_bare_film's": 0.962, "quanta_with_the_chemical_potential_shifted_by_eV": {"-0.2": 15.6, "-0.1": 14.6, "+0.1": 16.1, "+0.2": 15.0}, "conductivity_over_the_bulk's_if_all_states_had_one_lifetime": 0.778}}, "density_of_states_at_the_chemical_potential_per_eV_and_atom_of_the_conductor": 0.472, "the_bulk's_density_of_states": 0.401, "mean_of_the_two_faces'_work_functions_eV": 4.23, "adsorption_energy_eV_per_atom": -2.69}, "RPBE": {"lengths_scaled_by": 1.0186, "ballistic_conductance_along": {"[010]": {"in_quanta_of_2e2_over_h_per_nm_of_width": 14.8, "per_area_of_the_cross_section_per_fOhm_m2": 0.872, "the_bulk's_per_fOhm_m2": 0.966, "over_the_bulk's": 0.903, "over_the_bare_film's": 0.914, "quanta_with_the_chemical_potential_shifted_by_eV": {"-0.2": 14.9, "-0.1": 14.1, "+0.1": 15.4, "+0.2": 14.1}, "conductivity_over_the_bulk's_if_all_states_had_one_lifetime": 0.786}, "[011]": {"in_quanta_of_2e2_over_h_per_nm_of_width": 15.4, "per_area_of_the_cross_section_per_fOhm_m2": 0.908, "the_bulk's_per_fOhm_m2": 0.997, "over_the_bulk's": 0.91, "over_the_bare_film's": 0.944, "quanta_with_the_chemical_potential_shifted_by_eV": {"-0.2": 15.6, "-0.1": 14.7, "+0.1": 16.0, "+0.2": 14.8}, "conductivity_over_the_bulk's_if_all_states_had_one_lifetime": 0.784}}, "density_of_states_at_the_chemical_potential_per_eV_and_atom_of_the_conductor": 0.506, "the_bulk's_density_of_states": 0.425, "mean_of_the_two_faces'_work_functions_eV": 4.19, "adsorption_energy_eV_per_atom": -2.44}}, "agreement_on_the_conductance_per_area": {"[010]": {"range_across_methods_as_percent_of_their_mean": 3, "it_is": "below the bulk's in every method"}, "[011]": {"range_across_methods_as_percent_of_their_mean": 3, "it_is": "below the bulk's in every method"}}, "inside_the_film": {"about": "In r²SCAN. The shares of the conductance along [010] weigh each state by its projections on the atoms' spheres, which favour d orbitals.", "layers": 9, "spacings_of_the_top_layers_in_the_bulk_and_here_A": [[1.431, 1.33], [1.431, 1.492], [1.431, 1.418]], "the_cover": {"atoms_per_nm2": 6.1, "height_over_the_conductor's_highest_atom_A": 1.97, "bonds_within_1.25_times_its_shortest_A": {"Al": [2.42, 2.42]}, "percent_of_the_conductance": 1.0}, "percent_of_the_conductance_by_layer_from_the_top": [["Al2", 2.6], ["Ni2", 21.7], ["Al2", 2.2], ["Ni2", 24.9], ["Al2", 2.1], ["Ni2", 19.1], ["Al2", 1.9], ["Ni2", 21.1], ["Al2", 3.5]]}, "structure_in_r²SCAN": {"repeat_A": [[2.8616, 2.8616, 0.0], [-2.8616, 2.8616, 0.0]], "currents'_directions": {"[010]": [1.0, 0.0, 0.0], "[011]": [0.707, 0.707, 0.0]}, "atoms_A": [["Al", 1.434, 1.409, 7.492], ["Ni", 2.857, 2.848, 8.807], ["Al", 1.43, 1.409, 10.307], ["Ni", 2.857, 2.844, 11.746], ["Al", 1.428, 1.409, 13.178], ["Ni", 2.857, 2.843, 14.617], ["Al", 1.419, 1.409, 16.035], ["Ni", 2.857, 2.823, 17.526], ["Al", 1.392, 1.409, 18.856], ["Al", 1.419, 4.271, 7.492], ["Ni", 2.857, 5.693, 8.807], ["Al", 1.423, 4.271, 10.307], ["Ni", 2.857, 5.697, 11.746], ["Al", 1.424, 4.271, 13.178], ["Ni", 2.857, 5.699, 14.617], ["Al", 1.433, 4.271, 16.035], ["Ni", 2.857, 5.718, 17.526], ["Al", 1.46, 4.271, 18.856], ["Cl", -0.005, 1.409, 20.831]]}, "run_times": ["r²SCAN relaxation of a bulk crystal, in VASP, 4 runs (1 to 2 atoms): 11 to 28 s each on 16 vCPUs (AMD EPYC).", "r²SCAN bands of a bulk crystal, in VASP (2 atoms): 209 s on 16 vCPUs (AMD EPYC).", "PBEsol relaxation of a bulk crystal, in VASP, 4 runs (1 to 2 atoms): 6 to 8 s each on 16 vCPUs (AMD EPYC).", "PBEsol bands of a bulk crystal, in VASP (2 atoms): 84 s on 16 vCPUs (AMD EPYC).", "RPBE relaxation of a bulk crystal, in VASP, 4 runs (1 to 2 atoms): 6 to 10 s each on 16 vCPUs (AMD EPYC).", "RPBE bands of a bulk crystal, in VASP (2 atoms): 85 s on 16 vCPUs (AMD EPYC).", "PBEsol relaxation of a film, in VASP, 10 runs (9 to 19 atoms): 59 to 2,719 s each on 16 vCPUs (AMD EPYC, Intel Xeon).", "r²SCAN relaxation of a film, in VASP, 3 runs (9 to 19 atoms): 147 to 750 s each on 16 vCPUs (AMD EPYC).", "r²SCAN single point of a film, in VASP, 7 runs (9 to 19 atoms): 156 to 1,226 s each on 16 vCPUs (AMD EPYC, Intel Xeon).", "r²SCAN bands of a film, in VASP, 2 runs (9 to 19 atoms): 1,836 to 10,468 s each on 16 vCPUs (AMD EPYC, Intel Xeon).", "r²SCAN single point of a bulk crystal, in VASP, 2 runs (1 to 2 atoms): 20 to 59 s each on 16 vCPUs (AMD EPYC).", "PBEsol bands of a film, in VASP, 2 runs (9 to 19 atoms): 1,151 to 6,498 s each on 16 vCPUs (AMD EPYC).", "PBEsol single point of a bulk crystal, in VASP, 2 runs (1 to 2 atoms): 5 to 14 s each on 16 vCPUs (AMD EPYC).", "RPBE bands of a film, in VASP, 2 runs (9 to 19 atoms): 1,235 to 6,591 s each on 16 vCPUs (AMD EPYC).", "RPBE single point of a bulk crystal, in VASP, 2 runs (1 to 2 atoms): 26 to 37 s each on 16 vCPUs (AMD EPYC).", "PBEsol relaxation of a film, in VASP, which ended unfinished (19 atoms): 2,719 s on 16 vCPUs (AMD EPYC).", "r²SCAN relaxation of a molecule, in VASP, 2 runs (2 atoms): 20 to 36 s each on 16 vCPUs (Intel Xeon).", "r²SCAN single point of a molecule, in VASP (2 atoms): 18 s on 16 vCPUs (AMD EPYC).", "PBEsol single point of a film, in VASP (9 atoms): 58 s on 16 vCPUs (AMD EPYC).", "PBEsol relaxation of a molecule, in VASP, 2 runs (2 atoms): 10 to 11 s each on 16 vCPUs (Intel Xeon).", "PBEsol single point of a molecule, in VASP (2 atoms): 6 s on 16 vCPUs (Intel Xeon).", "RPBE single point of a film, in VASP (9 atoms): 66 s on 16 vCPUs (AMD EPYC).", "RPBE relaxation of a molecule, in VASP, 2 runs (2 atoms): 8 to 14 s each on 16 vCPUs (AMD EPYC).", "RPBE single point of a molecule, in VASP (2 atoms): 9 s on 16 vCPUs (AMD EPYC)."]}